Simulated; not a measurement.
{"formula": "Pr4C2Cl5", "space_group": "Immm", "property": "phonon-limited electrical resistivity", "method": {"name": "Harmonic phonons and their coupling to the electrons by linear response in r²SCAN, without spin–orbit coupling, and then the Boltzmann equation, whose result our own script scales to the converged plasma energy", "program": "our DFT code", "known_error": "In our tests it gave 0.35 to 1.6 times the measured resistivities of 37 compounds, and typically 0.85 times, but no crystal in those tests has 4f moments."}, "notes": ["The mesh of phonons stands for a supercell 12 Å wide. The electrons' smearing of 0.4 eV, with which the phonons were calculated, can hide a weak charge-density wave. For the sums over the Fermi surface, the phonons and their coupling were interpolated onto a much denser mesh.", "The resistivity that is given without an axis is the inverse of the conductivity's mean over directions, the mean free path is a mean too, and the plasma energy a root mean square.", "The 4f moments of Pr, which would scatter the carriers too, are left out.", "In our tests on 20 superconductors, λ in r²SCAN was typically 1.5 times the value inferred from experiment.", "The remaining notes are on the crystal's structure and ground state.", "Pr is calculated as trivalent, with its 4f electrons held in the core, so their moment and levels are left out. Its PAW file is pslibrary's, regenerated with an added f projector that was set by agreement with VASP."], "caution": "Some of these results are doubtful; see the notes after them.", "structure": {"cell": {"a": 3.909, "b": 7.878, "c": 17.403}, "sites": [["Pr", "4g", 0, 0.2865, 0], ["Pr", "4i", 0, 0, 0.3281], ["C", "4i", 0, 0, 0.4595], ["Cl", "2b", 0, 0.5, 0.5], ["Cl", "8l", 0, 0.2263, 0.1678]], "relaxed_in": "r²SCAN", "starting_structure": "a calculated one from the Materials Project"}, "values": {"resistivity_300K_microohm_cm": 150, "resistivity_by_axis_300K_microohm_cm": {"a": 57, "b": 600, "c": 2200}, "resistivity_rise_300K_percent_per_K": 0.37, "resistivity_77K_microohm_cm": 30, "resistivity_of_8nm_wire_along_best_of_three_axes_300K_microohm_cm": 69, "current_weighted_mean_free_path_300K_nm": 4.3, "drude_lifetime_300K_fs": 8.3, "electronic_thermal_conductivity_by_wiedemann_franz_300K_W_per_m_K": 4.8, "plasma_energy_eV": 2.0, "plasma_energy_by_axis_eV": {"a": 3.3, "b": 0.91, "c": 0.37}, "root_mean_square_fermi_speed_1e6_m_per_s": 0.41, "states_of_both_spins_at_fermi_level_per_eV_per_atom": 0.21, "electron_phonon_coupling_lambda": 0.42, "transport_electron_phonon_coupling": 0.62, "phonon_energy_below_which_half_of_the_transport_coupling_lies_meV": 8.1, "phonon_energy_below_which_half_of_the_resistivity_at_77K_lies_meV": 6.8}, "ground_state": {"method": "r²SCAN", "program": "our DFT code", "energy_above_hull_meV_per_atom": 0, "magnetic_order_without_4f_moments": "none"}, "notes_on_the_results": {"notes": ["The density of states is averaged over much less than 0.1 eV, and a mean over that range differs from it.", "In μΩ cm, the resistivity is 1207 times the transport coupling, λ_tr, over the square of the plasma energy in eV, times 0.94 for how fully 300 K excites the phonons, and times 0.84 for the rest: the current favours the states that scatter least, and the bands change within kT of the Fermi level. The rise with temperature and the value at 77 K are by Ziman's formula, which at 77 K lay 10 to 80% above the full Boltzmann equation in our tests.", "The wire is a square one along a, the best of three directions at right angles, whose walls scatter every electron diffusely. Wires in other directions may differ: in our two tests on cubic metals, they gave up to 7% more in NiAl, and about twice as much in ReO₃.", "The mean free path isn't scaled to the converged plasma energy, and its convergence with the mesh for the Fermi surface wasn't checked. With an eighth of the points on the mesh for the Fermi surface, the resistivity comes out 2% lower, and changes by up to 3% along single directions, and the wire's differs by 2%. The density of states on the mesh for the Fermi surface is 5% above the converged one, so λ is probably about as much too high. The figure that is given for the states at the Fermi level is the converged one, and not the mesh's. The phonons' own mesh wasn't refined. The phonons were calculated directly at none of the wavevectors that would double the primitive cell, so an instability there could be missed.", "The remaining notes are on the crystal's structure and ground state.", "Learned potentials relaxed some other structures of this formula and put them higher, and DFT didn't calculate them, so one may still be lower."]}, "run_times": {"this_property": ["Our DFT code, r²SCAN single point (11 atoms, 40 k-points): 9 s on 4 vCPUs (Intel Xeon).", "Our DFT code, r²SCAN single point (11 atoms, 400 k-points): 11 s on 16 vCPUs (Intel Xeon).", "Our DFT code, r²SCAN relaxation (11 atoms, 160 k-points, 3 steps): 9 s on 16 vCPUs (Intel Xeon).", "Our DFT code, r²SCAN DFPT electron–phonon coupling with its ground state, Boltzmann resistivity and Eliashberg equations (11 atoms, 243 k-points, 9-point q-mesh, 4,608-point fine k- and q-mesh): 49 min on 60 vCPUs (Intel Xeon).", "Together these used 49 vCPU-hours."]}}